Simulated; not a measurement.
{"formula": "VRu4Ga3", "space_group": "I4/mmm", "property": "Bader charges", "method": {"name": "r²SCAN, with Bader's analysis of the density", "program": "our DFT code", "known_error": "In our tests on over 100 crystals, our DFT code's and VASP's mean charges of an element differed by 0.01 e in the median, and by about 0.3 e at most, in perchlorates, where our DFT code's match a calculation with all the electrons."}, "notes": ["A Bader charge is not an oxidation state: in a salt it's usually smaller, and in an alloy it also counts how the atoms share the space.", "Our own script averages the atoms' charges, and gives any maximum of the density on a bond between two like atoms of a non-metal or metalloid to those atoms.", "Electrons between the atoms, as in an electride, count as an atom's unless the density has a maximum there."], "values": {"mean_charges_e": {"V": 1.24, "Ru": -0.68, "Ga": 0.49}, "mean_basin_volumes_Å3": {"V": 9.1, "Ru": 16.3, "Ga": 10.9}}, "structure": {"cell": {"a": 4.237, "c": 11.938}, "sites": [["V", "2a", 0, 0, 0], ["Ru", "8g", 0, 0.5, 0.1253], ["Ga", "2b", 0, 0, 0.5], ["Ga", "4e", 0, 0, 0.2496]], "relaxed_in": "r²SCAN", "starting_structure": "a calculated one from the Alexandria database"}, "ground_state": {"method": "r²SCAN", "program": "our DFT code", "energy_above_hull_meV_per_atom": 1, "magnetic_order": "none"}, "run_times": {"this_property": ["Our DFT code, r²SCAN single point with Bader charges (8 atoms, 864 k-points): 26 s on 4 vCPUs (AMD EPYC)."]}}